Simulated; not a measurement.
{"formula": "K2Cd(SeCN)4·2H2O", "space_group": "C2/c", "property": "Bader charges", "method": {"name": "r²SCAN+rVV10, with Bader's analysis of the density", "program": "our DFT code", "known_error": "In our tests on over 100 crystals, our DFT code's and VASP's mean charges of an element differed by 0.01 e in the median, and by about 0.3 e at most, in perchlorates, where our DFT code's match a calculation with all the electrons."}, "notes": ["Sites are numbered by element in the order of the structure's list, and are given only where an element's atoms differ by 0.05 e or more.", "A Bader charge is not an oxidation state: in a salt it's usually smaller, and in an alloy it also counts how the atoms share the space.", "Our own script averages the atoms' charges, and gives any maximum of the density on a bond between two like atoms of a non-metal or metalloid to those atoms.", "The remaining notes are on the crystal's structure and ground state.", "The gap in r²SCAN+rVV10 is typically 20 to 30% too narrow, by our tests."], "structure": {"cell": {"a": 21.472, "b": 4.297, "c": 17.79, "beta": 112.39}, "sites": [["K", "8f", 0.1777, 0.0718, 0.0536], ["Cd", "4e", 0, 0.5474, 0.25], ["C", "8f", 0.0624, 0.325, 0.6025], ["C", "8f", 0.1558, 0.3494, 0.386], ["O", "8f", 0.2389, 0.3404, 0.7878], ["N", "8f", 0.1101, 0.4311, 0.5958], ["N", "8f", 0.1861, 0.4564, 0.4499], ["H", "8f", 0.1907, 0.3589, 0.7717], ["H", "8f", 0.2458, 0.1486, 0.7609], ["Se", "8f", 0.0095, 0.1469, 0.885], ["Se", "8f", 0.1098, 0.1831, 0.2866]], "relaxed_in": "r²SCAN+rVV10", "starting_structure": "a measured one from the Crystallography Open Database"}, "values": {"mean_charges_e": {"K": 0.89, "Cd": 0.84, "C": 0.74, "O": -1.25, "N": -1.38, "H": 0.61, "Se": -0.01}, "charges_of_unlike_sites_e": {"H1": 0.58, "H2": 0.64}, "mean_basin_volumes_Å3": {"K": 21.0, "Cd": 19.4, "C": 11.8, "O": 19.4, "N": 22.7, "H": 2.2, "Se": 32.1}}, "ground_state": {"method": "r²SCAN+rVV10", "program": "our DFT code", "energy_above_hull_meV_per_atom": 232, "magnetic_order": "none"}, "run_times": {"this_property": ["Our DFT code, r²SCAN+rVV10 single point with Bader charges (42 atoms, 54 k-points): 32 s on 16 vCPUs (AMD EPYC)."]}}